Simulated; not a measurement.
{"formula": "YAu3", "space_group": "Pmmn", "property": "surface energy and work function", "of": {"face": "(0 0 1)", "termination": "2 Au, with YAu at 0.90 Å beneath it as cut"}, "method": {"name": "r²SCAN on a slab", "program": "dft", "known_error": "In our r²SCAN tests, work functions were 0.2 eV too low on average and up to 0.7 (37 faces of 16 crystals), and five elements' mean surface energies within 21% of measurement; compounds' are untested."}, "notes": ["The surface stress is rough: in our test on one face of a metal, it went from 0.8 to 1.9 N/m with the mesh and the thickness.", "The cut breaks 25.7 Au–Au (2.93 to 3.00 Å) and 12.9 Y–Au (3.03 Å) bonds per nm², for the two new faces together.", "The slab is bare and stoichiometric. A learned potential (PET-OMat) chose its cut and starting positions, from which r²SCAN relaxed it. A reconstruction may have been missed, and no other thickness was tried.", "The values leave out spin–orbit coupling."], "caution": "The crystal's structure or ground state is in some doubt; see the notes after the results.", "values": {"surface_energy_J_per_m2": 0.99, "work_function_eV": 4.29, "tensile_surface_stress_averaged_over_directions_N_per_m": 2.2, "outer_atoms_move_out_from_slab_middle_A": {"Au": -0.06}}, "structure": {"origin_choice": 2, "cell": {"a": 5.017, "b": 6.195, "c": 5.105}, "sites": [["Y", "2a", 0.25, 0.25, 0.1559], ["Au", "2b", 0.25, 0.75, 0.1688], ["Au", "4e", 0.25, 0.5083, 0.6611]], "relaxed_in": "r²SCAN", "starting_structure": "a calculated one from the Materials Project", "slab": {"atoms": 24, "thickness_A": 15.3, "surface_cell": {"a": 5.02, "b": 6.19, "gamma": 90.0}}}, "ground_state": {"method": "r²SCAN", "program": "dft", "energy_above_hull_meV_per_atom": 0, "magnetic_order": "none"}, "notes_on_the_results": {"notes": ["The remaining notes are on the crystal's structure and ground state.", "Learned potentials relaxed some other structures of this formula and put them higher, and DFT didn't calculate them, so one may still be lower."]}, "run_times": {"this_property": ["The learned potential PET-OMat, first guess at the structure, which DFT may not use (8 atoms): 13 s on 4 vCPUs (AMD EPYC).", "The learned potential PET-OMat, screening and relaxations of candidate slabs, 3 runs (at most 112 atoms): from 38 s (1 face) to 2.1 min (13 faces) on 16 vCPUs, summing to 4.0 min.", "r²SCAN relaxation in a fixed cell, 4 runs (cell with vacuum): from 36 s (24 atoms, 48 k-points, 4 steps) to 3.2 min (48 atoms, 32 k-points, 4 steps) on 16 vCPUs (AMD EPYC), summing to 6.8 min.", "r²SCAN single point, 7 runs: from 13 s (8 atoms, 1,287 k-points) to 3.4 min (48 atoms, 66 k-points, cell with vacuum) on 16 vCPUs (AMD EPYC), summing to 7.4 min.", "Together these used 4.9 vCPU-hours.", "These runs were for 4 cuts of its faces together."]}}